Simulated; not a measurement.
{"formula": "Na2LiGaF6", "space_group": "P2_1/c", "property": "effective masses", "method": {"name": "r²SCAN without spin–orbit coupling or phonons, as the bare bands' conductivity masses, averaged over each edge's carriers at 300 K", "program": "The DFT code and BoltzTraP2 26.3.1", "known_error": "We have no test on bands as narrow as its holes', whose masses depend strongly on the functional, and whose real carriers often hop as small polarons, while in our tests the electrons' masses of 12 semiconductors were 8% off HSE06's."}, "notes": ["A carrier's mass is the harmonic mean over directions.", "The distance to the next band is the least at one k-point, among the states within 0.1 eV of the edge.", "Coordinates of k are in the reciprocal axes of the conventional cell.", "The remaining notes are on the crystal's structure and ground state.", "The gap of a halide in r²SCAN is typically 25 to 35% too narrow, by our tests."], "caution": "The crystal's structure or ground state is in some doubt; see the notes after the results.", "structure": {"cell": {"a": 5.281, "b": 5.446, "c": 9.18, "beta": 124.8}, "sites": [["Na", "4e", 0.2345, 0.0549, 0.7491], ["Li", "2a", 0, 0, 0], ["Ga", "2d", 0.5, 0, 0.5], ["F", "4e", 0.1647, 0.1952, 0.454], ["F", "4e", 0.2594, 0.7137, 0.45], ["F", "4e", 0.3508, 0.0285, 0.2582]], "relaxed_in": "r²SCAN", "starting_structure": "a calculated one from the Alexandria database"}, "values": {"electron_mass_mₑ": 0.64, "electron_density_of_states_mass_mₑ": 0.64, "effective_density_of_conduction_states_at_300_K_per_cm3": 1.3e+19, "conduction_bottom_at": "Γ", "distance_to_the_next_conduction_band_eV": 1.97, "hole_mass_mₑ": 16, "hole_masses_by_direction_mₑ": {"at 10° from c": 8.4, "along b": 22, "at 10° from the normal to the bc plane": 39}, "hole_density_of_states_mass_mₑ": 32, "effective_density_of_valence_states_at_300_K_per_cm3": 4.6e+21, "valence_top_at": "zone-boundary point k = (0.5, 0, 0)", "distance_to_the_next_valence_band_eV": 0.0}, "ground_state": {"method": "r²SCAN", "program": "dft", "energy_above_hull_meV_per_atom": 0, "magnetic_order": "none"}, "notes_on_the_results": {"notes": ["The remaining notes are on the crystal's structure and ground state.", "Learned potentials relaxed some other structures of this formula and put them higher, and DFT didn't calculate them, so one may still be lower."]}, "run_times": {"this_property": ["r²SCAN single point with band energies, 5 runs (20 atoms, 48 k-points): from 7 s (bands at 78 k-points) to 39 s (bands at 320 k-points) on 16 vCPUs (Intel Xeon), summing to 87 s.", "r²SCAN single point with band energies (20 atoms, 48 k-points, bands at 1 k-point): 12 s on 4 vCPUs (Intel Xeon).", "BoltzTraP2, band interpolation and Boltzmann transport (20 atoms, 17 bands, 596 irreducible k-points): 8 s on 4 vCPUs (AMD EPYC).", "Together these used 25 vCPU-minutes."]}}